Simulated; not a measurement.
{"formula": "AcVO3", "space_group": "Imma", "property": "electric field gradients and quadrupole couplings", "method": {"name": "r²SCAN+U (U = 1 eV on V)", "program": "dft", "known_error": "In our tests on 74 crystals, none a known magnet or with a U, 83 quadrupole couplings lay typically 10% from the measured ones, but small ones can be far off, and in four salts with nearly degenerate d orbitals Fe's Mössbauer splittings were mostly 1.6 to 3 times too large."}, "notes": ["The gradients are for atoms at rest. Vzz is the tensor's principal value of largest size. A coupling is the size of eQVzz/h, for the isotope's tabulated quadrupole moment Q (Stone, IAEA, INDC(NDS)-0833, 2021). A site's number counts its element's sites in the structure's order.", "We haven't compared a gradient at Ac with measurement, so the known error doesn't cover it.", "The gradients are those of the magnetic state, whose order, uneven filling of the orbitals or slight distortion can give a site a gradient or an asymmetry that the structure's symmetry forbids. Where it makes a site's atoms differ, the largest is given. An NQR line leaves out the hyperfine field of that order, which would split it.", "The values leave out spin–orbit coupling.", "The remaining notes are on the crystal's structure and ground state.", "In our tests on oxides, the gap in r²SCAN with a U missed measured ones by 0.5 eV on average, and was about as often too wide as too narrow.", "r²SCAN+U can choose the wrong magnetic order, or give one to a crystal that really has none."], "caution": "The crystal's structure or ground state is in some doubt; see the notes after the results.", "values": {"sites": {"Ac": {"Vzz_1e21_V_per_m2": 13.2, "asymmetry": 0.57}, "V": {"Vzz_1e21_V_per_m2": 6.46, "asymmetry": 0.79, "Vzz_axis": "at 51° to its shortest bond (to O)", "isotope": "51V", "quadrupole_coupling_size_MHz": 8.13, "highest_NQR_line_MHz": 1.62}, "O1": {"Vzz_1e21_V_per_m2": 2.81, "asymmetry": 0.04, "isotope": "17O", "quadrupole_coupling_size_MHz": 1.74, "highest_NQR_line_MHz": 0.522}, "O2": {"Vzz_1e21_V_per_m2": 2.02, "asymmetry": 0.24, "isotope": "17O", "quadrupole_coupling_size_MHz": 1.25, "highest_NQR_line_MHz": 0.371}}}, "structure": {"cell": {"a": 5.557, "b": 8.036, "c": 5.662}, "sites": [["Ac", "4e", 0, 0.25, 0.5], ["V", "4a", 0, 0, 0], ["O", "4e", 0, 0.25, 0.9476], ["O", "8g", 0.25, 0.0291, 0.25]], "relaxed_in": "r²SCAN+U (U = 1 eV on V)", "starting_structure": "a calculated one from the Alexandria database"}, "ground_state": {"method": "r²SCAN+U", "program": "dft", "energy_above_hull_meV_per_atom": 0, "magnetic_order": "antiferromagnetic"}, "notes_on_the_results": {"notes": ["By Löwdin's projections, V's d orbitals hold 3.30 electrons, and dxy + dx²−y² − (dxz + dyz)/2 − dz² is +0.48, with z along the axis of Vzz. These counts move charge from anions to cations, so they compare only between sites with like neighbours, and to about 0.03 electron. A positive imbalance makes Vzz more positive, but uneven p orbitals, which aren't counted, often outweigh it.", "The remaining notes are on the crystal's structure and ground state.", "The electrons with a U may settle in several states, and this is the lowest that a search found in this cell."]}, "run_times": {"this_property": ["r²SCAN+U single point with electric field gradients (20 atoms, 192 k-points, spin-polarised): 30 s on 16 vCPUs (Intel Xeon).", "r²SCAN+U single point (20 atoms, 192 k-points, spin-polarised): 17 s on 16 vCPUs (AMD EPYC).", "Together these used 13 vCPU-minutes."]}}